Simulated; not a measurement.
{"formula": "Rb2LiAs", "space_group": "Cmcm", "property": "relaxed structure and formation energy", "method": {"name": "r²SCAN+rVV10", "program": "dft"}, "notes": ["A learned potential took the relaxation's first steps, and DFT finished it. No distortion of lower symmetry was looked for, except any that an order of spins or orbitals brings, so the crystal may be unstable against one.", "The hull is built from a list of measured and predicted phases of these elements, in the same method. Most of those were relaxed by a learned potential and then loosely by DFT, which in a few left the potential's cell as it was.", "The formation energy is relative to bcc Rb, bcc Li and grey As.", "Our list of phases has no other structure of this formula, so none was compared."], "caution": "Some of these results are doubtful; see the notes after them.", "values": {"formation_energy_eV_per_atom": -0.57, "energy_above_hull_meV_per_atom": 0, "cohesive_energy_eV_per_atom": 2.16, "band_gap_eV": 1.08, "gap_is_direct": false, "least_direct_gap_eV": 1.15, "density_g_per_cm3": 3.17, "volume_Å3_per_atom": 33.1, "magnetic_order": "none", "dimensions_of_bonding": 3, "is_polar": false, "nearest_neighbours_Å": {"Li–As": 2.47, "Rb–Rb": 3.51}, "neighbours": {"Rb": "7 Rb at 3.51 to 4.45 Å, 4 As (1 at 3.61, 1 at 3.69 and 2 at 3.70 Å) and 4 Li (2 at 3.80 and 2 at 3.98 Å)", "Li": "2 As at 2.47 Å (180° apart), 2 Li at 3.08 Å and 8 Rb (4 at 3.80 and 4 at 3.98 Å)", "As": "2 Li at 2.47 Å (77° apart) and 8 Rb (2 at 3.61, 2 at 3.69 and 4 at 3.70 Å)"}, "lowest_mixture_of_other_formulas": [{"formula": "RbLi2As", "space_group": "Pmmn", "share_of_atoms": 0.5, "formation_energy_eV_per_atom": -0.704, "structure_is_by_analogy": true}, {"formula": "Rb3As", "space_group": "P6_3cm", "share_of_atoms": 0.5, "formation_energy_eV_per_atom": -0.42, "structure_is_by_analogy": true}], "energy_above_that_mixture_meV_per_atom": -8}, "structure": {"cell": {"a": 10.527, "b": 8.178, "c": 6.152}, "sites": [["Rb", "8g", 0.1668, 0.3664, 0.25], ["Li", "4a", 0, 0, 0], ["As", "4c", 0, 0.7631, 0.25]], "relaxed_in": "r²SCAN+rVV10", "before_relaxation": {"source": "a calculated one, made by putting other elements into a structure from the Materials Project or the Crystallography Open Database and relaxing it with the learned potential PET-OMat", "space_group": "Cmcm", "cell": {"a": 10.76, "b": 8.248, "c": 6.321}, "sites": [["Rb", "8g", 0.1684, 0.3619, 0.25], ["Li", "4a", 0, 0, 0], ["As", "4c", 0, 0.7643, 0.25]]}}, "notes_on_the_results": {"notes": ["The relaxed crystal is itself among the listed phases, one from Alexandria.", "No moments survive from a start with parallel spins.", "The band gap is indirect, from a point near k = (0.38, 0.01, 0.39) to Γ. The least direct gap lies at Γ. Here k is in the reciprocal axes of the conventional cell.", "At its size, the gap in r²SCAN+rVV10 is typically 20 to 40% too narrow, by our tests, and can be under half the real one."], "on_the_method": {"known_error": "On compounds with a large volume per atom in our tests, it missed measured formation enthalpies by 0.06 eV per atom and volumes by 1.7% on average. Its competing phases and elements may have used any of our builds. Put on one zero, their energies agreed within 0.13 meV per atom in nine of ten, but about one magnetic run in fifty ended in another state."}}, "run_times": {"relaxation_and_ground_state": ["r²SCAN+rVV10 single point, 2 runs (8 atoms): 11 s (36 k-points, spin-polarised) and 12 s (144 k-points) on 4 vCPUs (Intel Xeon).", "r²SCAN+rVV10 relaxation (8 atoms, 36 k-points, 5 steps): 11 s on 4 vCPUs (Intel Xeon).", "r²SCAN+rVV10 single point with band energies, 3 runs (8 atoms, 36 k-points): from 8 s (bands at 15 k-points) to 12 s (bands at 54 k-points) on 4 vCPUs (Intel Xeon), summing to 30 s.", "Together these used 4.3 vCPU-minutes."]}}